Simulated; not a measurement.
{"formula": "Zr3TiS8", "space_group": "R-3m", "property": "electronic permittivity and Born charges", "method": {"name": "HSE06 perturbation theory, with the ions held, on the structure from r²SCAN+rVV10", "program": "dft", "known_error": "In our tests of HSE06 on 19 crystals without moments, the electronic permittivity was typically 2% from the measured one, and at worst 35% too low."}, "notes": ["The indices and the reflectance, at normal incidence, hold well below the gap and above the vibrations, and the polarisability is by Clausius and Mossotti's relation. A single permittivity is a mean over directions, and the single index and the reflectance follow from the mean electronic permittivity. The principal indices are listed lowest first, and the birefringence is their spread.", "Tensors have x along a and y in the plane of a and b, and a Born tensor is that of the atom at its site's listed position, with a row for each direction of the field. An element's sites are numbered in the structure's order.", "The structure's stability wasn't tested in HSE06."], "caution": "Some of these results are doubtful; see the notes after them.", "values": {"electronic_permittivity": 7.81, "refractive_index": 2.8, "principal_refractive_indices": [2.144, 3.069, 3.069], "birefringence": 0.925, "reflectance_below_the_gap": 0.224, "electronic_polarisability_Å3_per_formula_unit": 44.9, "electronic_permittivity_tensor": [[9.42, 0, 0], [0, 9.42, 0], [0, 0, 4.6]], "born_charges_e": [{"site": "Zr", "mean": 5.21, "tensor": [[7.5, 0, 0], [0, 6.27, 0.49], [0, 0.21, 1.86]]}, {"site": "Ti", "mean": 5.11, "tensor": [[6.71, 0, 0], [0, 6.71, 0], [0, 0, 1.91]]}, {"site": "S1", "mean": -2.54, "tensor": [[-3.33, 0, 0], [0, -3.33, 0], [0, 0, -0.97]]}, {"site": "S2", "mean": -2.61, "tensor": [[-3.6, 0.25, -0.03], [0.25, -3.31, 0.02], [-0.08, 0.05, -0.92]]}]}, "structure": {"cell": {"a": 7.235, "c": 17.923}, "sites": [["Zr", "9d", 0.5, 0, 0.5], ["Ti", "3b", 0, 0, 0.5], ["S", "6c", 0, 0, 0.2482], ["S", "18h", 0.16, 0.84, 0.5792]], "relaxed_in": "r²SCAN+rVV10", "starting_structure": "a calculated one from the Alexandria database"}, "ground_state": {"method": "r²SCAN+rVV10", "program": "dft", "energy_above_hull_meV_per_atom": 26, "magnetic_order": "none"}, "notes_on_the_results": {"notes": ["Where the gap without exact exchange is narrow or closed, as it is here, HSE06's electronic permittivity can be far off.", "The remaining notes are on the crystal's structure and ground state.", "The crystal's relaxation began in space group C2/m with 12 atoms in the primitive cell, and ended within 0.03 Å of the higher symmetry of space group R-3m.", "At its size, the gap in r²SCAN+rVV10 is typically 20 to 40% too narrow, by our tests, and can be under half the real one."]}, "run_times": {"this_property": ["HSE06 single point (12 atoms, 3×3×3 k-mesh): 16 s on 16 vCPUs (Intel Xeon).", "HSE06 DFPT permittivity and Born charges with their ground state (12 atoms, 3×3×3 k-mesh, 6×6×6 k-mesh for the field's response in a reduced basis, 8×8×8 k-mesh for the sum of the electric susceptibility, 2×2×2 k-mesh for the exact exchange in that response): 24 min on 32 vCPUs (Intel Xeon).", "Together these used 13 vCPU-hours."]}}